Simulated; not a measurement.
{"formula": "CsTi3Bi5", "space_group": "P6/mmm", "property": "the elastic constants, and the bulk, shear and Young's moduli, in HSE06", "method": {"name": "small strains in HSE06, starting from the crystal as relaxed in HSE06", "program": "dft", "run_in": "HSE06", "in_general": "The crystal is relaxed in HSE06, with D3 dispersion if its ground state is in HSE06+D3 or has layers, chains or molecules, and strained slightly along each independent direction, in its magnetic order. Each cell's atoms are relaxed on a coarse k-mesh, and r²SCAN's change of stress on a fine one corrects for that, except in magnetic, correlated or nearly gapless insulators. The moduli are Hill's means at 0 K. The DFT code relaxes the crystal and each strained cell's atoms, and gives the stresses. Our own scripts combine them and fit the constants.", "caveats": ["Those differ slightly, which adds to the error of any difference between the runs, and can by itself fail a check."]}, "caution": "Some of these results are doubtful; see the notes after them.", "structure": {"cell": {"a": 5.762, "c": 9.913}, "sites": [["Cs", "1a", 0, 0, 0], ["Ti", "3g", 0.5, 0, 0.5], ["Bi", "1b", 0, 0, 0.5], ["Bi", "4h", "1/3", "2/3", 0.2548]], "relaxed_in": "HSE06", "starting_structure": "a calculated one from the Open Quantum Materials Database"}, "values": {"bulk_modulus_in_HSE06_in_GPa": null, "shear_modulus_in_HSE06_in_GPa": null, "Young's_modulus_in_HSE06_in_GPa": null}, "notes_on_the_results": {"notes": ["There are no reliable elastic constants in HSE06. A strained cell lies 3.5 meV per atom lower than it would if its stress were linear in the strain, so the stresses give no reliable elastic constants. That can happen where a strain lets an open shell's orbitals or spins settle into another state, or where the crystal is near an instability.", "A linear fit to the stresses all the same gives, in GPa, C₁₁ = 89.9, C₁₂ = 34.7, C₁₃ = 9.4, C₃₃ = 17.8, C₄₄ = 7.4 (atoms relaxed under strains of about 2%, x along a and y in the plane of a and b). Hill's mean of those gives a bulk modulus of 25.3 GPa and a shear modulus of 14.7 GPa. These numbers may be far off, and don't count as results."]}, "run_times": {"this_calculation": ["r²SCAN relaxation in a fixed cell for the elastic constants, 10 runs (9 atoms, 600 k-points, spin-polarised): from 47 s (3 steps) to 7.1 min (4 steps) on 16 vCPUs, summing to 32 min.", "HSE06 relaxation in a fixed cell for the elastic constants, 8 runs (9 atoms, 32 k-points, spin-polarised): from 1.9 min to 17 min (both of those: 4 steps) on 16 vCPUs, summing to 53 min.", "r²SCAN single point for the elastic constants, 13 runs (9 atoms): from 13 s (32 k-points) to 42 s (48 k-points, spin-polarised) on 4 vCPUs (Intel Xeon), summing to 5.4 min.", "r²SCAN single point for the elastic constants, 3 runs (9 atoms, 600 k-points): 57 to 61 s each on 4 vCPUs (Intel Xeon), summing to 3.0 min.", "r²SCAN single point for the elastic constants, 4 runs (9 atoms, 600 k-points, spin-polarised): 1.8 to 3.2 min each on 16 vCPUs, summing to 9.8 min.", "HSE06 single point for the elastic constants, 4 runs (9 atoms, 48 k-points): from 56 s to 16 min (spin-polarised) on 16 vCPUs, summing to 24 min.", "Together these used 32 vCPU-hours."]}}